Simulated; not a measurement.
{"formula": "CaRuIrC2", "space_group": "I-4m2", "property": "relaxed structure and formation energy", "method": {"name": "r²SCAN", "program": "dft", "known_error": "On alloys and other crystals with few anions or none in our tests, it missed measured formation enthalpies by 0.05 eV per atom and volumes by 1.5% on average. Its competing phases and elements may have used any of our builds. Put on one zero, their energies agreed within 0.13 meV per atom in nine of ten, but about one magnetic run in fifty ended in another state."}, "notes": ["The values with spin–orbit coupling rest on a further run, with no atom moved. All the others leave it out.", "The hull is built from a list of measured and predicted phases of these elements, in the same method. Most of those were relaxed by a learned potential and then loosely by DFT, which in a few left the potential's cell as it was.", "In our tests the cohesive energies of 22 transition metals missed by 0.4 eV per atom on average, and a compound carries its elements' errors in proportion.", "The states at the Fermi level are averaged over about 0.1 eV.", "Our list of phases has no other structure of this formula, so none was compared."], "values": {"formation_energy_eV_per_atom": 0.135, "energy_above_hull_meV_per_atom": 369, "cohesive_energy_eV_per_atom": 6.01, "band_gap_eV": 0.0, "states_at_fermi_level_per_eV_per_atom": 0.38, "unenhanced_sommerfeld_coefficient_mJ_per_K2_per_mol_of_atoms": 0.9, "density_g_per_cm3": 8.33, "volume_Å3_per_atom": 14.25, "magnetic_order": "none", "formation_energy_with_spin_orbit_eV_per_atom": 0.144, "band_gap_with_spin_orbit_eV": 0.0, "states_at_fermi_level_with_spin_orbit_per_eV_per_atom": 0.39, "dimensions_of_bonding": 3, "is_polar": false, "nearest_neighbours_Å": {"Ir–C": 2.08, "Ru–C": 2.08, "Ca–C": 3.12}, "neighbours": {"Ca": "8 C at 3.12 Å, 4 Ru at 3.15 Å and 4 Ir at 3.15 Å [2 more C at 3.43 Å]", "Ru": "4 C at 2.08 Å, 4 Ir at 2.65 Å and 4 Ca at 3.15 Å", "Ir": "4 C at 2.08 Å, 4 Ru at 2.65 Å and 4 Ca at 3.15 Å", "C": "2 Ru at 2.08 Å, 2 Ir at 2.08 Å and 4 Ca at 3.12 Å"}, "shortest_distances_of_other_pairs_Å": {"Ca–Ca": 3.75, "Ru–Ru": 3.75, "Ir–Ir": 3.75}, "lowest_mixture_of_other_formulas": [{"formula": "CaIr2", "space_group": "P6_3/mmc", "share_of_atoms": 0.3, "formation_energy_eV_per_atom": -0.545, "structure_is_by_analogy": true}, {"formula": "Ca2C3", "space_group": "C2/m", "share_of_atoms": 0.25, "formation_energy_eV_per_atom": -0.28, "structure_is_from": "our own calculations"}, {"formula": "C", "share_of_atoms": 0.25}, {"formula": "Ru", "share_of_atoms": 0.2}], "energy_above_that_mixture_meV_per_atom": 369}, "structure": {"cell": {"a": 3.753, "c": 10.117}, "sites": [["Ca", "2a", 0, 0, 0], ["Ru", "2c", 0, 0.5, 0.25], ["Ir", "2d", 0, 0.5, 0.75], ["C", "4e", 0, 0, 0.3386]], "relaxed_in": "r²SCAN", "before_relaxation": {"source": "a guess, made by putting other elements into a structure that a learned potential had relaxed, and scaling its cell", "space_group": "I-4m2", "cell": {"a": 3.758, "c": 9.106}, "sites": [["Ca", "2a", 0, 0, 0], ["Ru", "2c", 0, 0.5, 0.25], ["Ir", "2d", 0, 0.5, 0.75], ["C", "4e", 0, 0, 0.3692]]}}, "notes_on_the_results": {"notes": ["DFT reaches this structure both by itself and after a learned potential has taken the relaxation's first steps. No distortion of lower symmetry was looked for, except any that an order of spins or orbitals brings, so the crystal may be unstable against one.", "Through its 8 C, Ca shares faces with 4 Ca, edges with 4 Ca, 4 Ru and 4 Ir, and corners with 8 Ru and 8 Ir. Through its 4 C, Ru shares edges with 4 Ca and 4 Ir, and corners with 8 Ca and 4 Ru (Ru–C–Ru 129°). Through its 4 C, Ir shares edges with 4 Ca and 4 Ru, and corners with 8 Ca and 4 Ir (Ir–C–Ir 129°).", "The formation energy is relative to fcc Ca, hcp Ru, fcc Ir and graphite.", "No lower state came from starting with parallel or opposed spins. The first, coarse run had moments, which died in the relaxation."]}, "run_times": {"relaxation_and_ground_state": ["The learned potential PET-MAD, first guess at the structure, which DFT may not use (5 atoms): 10 s on 4 vCPUs (AMD EPYC).", "r²SCAN single point, 10 runs: from 5 s (5 atoms, 147 k-points, spin-polarised) to 23 s (10 atoms, 256 k-points, spin-polarised, light settings) on 4 vCPUs (AMD EPYC), summing to 1.9 min.", "r²SCAN single point (10 atoms, 288 k-points, spin-polarised, light settings): 15 s on 16 vCPUs (AMD EPYC).", "r²SCAN relaxation, 5 runs (5 atoms): from 5 s (200 k-points, 2 steps) to 20 s (512 k-points, spin-polarised, 6 steps) on 4 vCPUs (AMD EPYC), summing to 67 s.", "r²SCAN single point with band energies (5 atoms, 800 k-points, bands at 284 k-points): 24 s on 4 vCPUs (AMD EPYC).", "r²SCAN single point with density of states (5 atoms, 243 k-points, 1,944-point k-mesh for the density of states): 15 s on 4 vCPUs (AMD EPYC).", "r²SCAN+SOC single point with density of states (5 atoms, 243 k-points, 1,944-point k-mesh for the density of states): 12 s on 16 vCPUs (AMD EPYC).", "Together these used 22 vCPU-minutes."]}}